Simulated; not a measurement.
{"formula": "KYbS2", "space_group": "R-3m", "property": "plasma frequency and Fermi velocity", "method": {"name": "r²SCAN", "program": "The DFT code and BoltzTraP2 26.3.1", "known_error": "In our tests on 28 metals, its plasma frequencies missed the measured ones by 13% in the median and were mostly too high, most of all in the magnets Fe and FeSn, at 1.7 and 2.6 times the measured."}, "notes": ["BoltzTraP2 interpolated the bands from 1090 irreducible k-points. The sums over the Fermi surface are at 300 K, without spin–orbit coupling, averaged over magnetic domains. The plasma frequency is Drude's, unscreened. All electrons are taken to have one mean free path λ, which isn't calculated. Correlations that make electrons heavier are left out.", "These are the figures of the magnetic order that is given, and can change much with that order.", "The remaining notes are on the crystal's structure and ground state.", "r²SCAN binds trivalent Yb too weakly, by about 0.6 eV for each Yb atom beyond its usual error, and divalent YbCl₂ by 0.4, in our tests against measurement. It also puts Yb's filled 4f levels too high, which narrows the gap of a compound of divalent Yb or closes it.", "r²SCAN can give a metal moments that are too large, or that the real one lacks, and can choose the wrong order."], "caution": "The crystal's structure or ground state is in some doubt; see the notes after the results.", "values": {"plasma_frequency_eV": 0.75, "rms_fermi_velocity_1e5_m_per_s": 1.05, "resistivity_times_mean_free_path_1e-16_ohm_m2": 131, "lowest_plasma_frequency_eV": 0.26, "highest_plasma_frequency_eV": 0.9, "resistivity_times_mean_free_path_along_best_axis_1e-16_ohm_m2": 93.8, "resistivity_times_mean_free_path_along_worst_axis_1e-16_ohm_m2": 612}, "structure": {"cell": {"a": 4.018, "c": 21.696}, "sites": [["K", "3a", 0, 0, 0], ["Yb", "3b", 0, 0, 0.5], ["S", "6c", 0, 0, 0.2327]], "relaxed_in": "r²SCAN", "starting_structure": "a measured one from the Crystallography Open Database"}, "ground_state": {"method": "r²SCAN", "program": "dft", "energy_above_hull_meV_per_atom": 0, "magnetic_order": "antiferromagnetic"}, "notes_on_the_results": {"notes": ["The plasma frequency is 0.90 eV in the ab plane and 0.26 along c, with a root mean square of 0.75. On their own k-mesh, these sums have 0.49 states per eV and atom at the Fermi level.", "The resistivity times λ is 93.8 × 10⁻¹⁶ Ω m² in the ab plane and 612 along c, with a harmonic mean of 131.", "The remaining notes are on the crystal's structure and ground state.", "With an open 4f shell on Yb, the crystal may really have a gap: in our tests r²SCAN left none in NaYbS₂, to which HSE06 gave 2.2 eV."]}, "run_times": {"this_property": ["r²SCAN single point with band energies, 10 runs (16 atoms, 784 k-points, spin-polarised): from 3.6 min (bands at 161 k-points) to 7.6 min (bands at 320 k-points) on 16 vCPUs (AMD EPYC), summing to 53 min.", "BoltzTraP2, band interpolation and Boltzmann transport, 4 runs (16 atoms, 10 bands): from 2 s (63 irreducible k-points) to 5 s (1,090 irreducible k-points) on 4 vCPUs (AMD EPYC), summing to 11 s.", "Together these used 14 vCPU-hours."]}}